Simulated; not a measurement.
{"formula": "La2Pt4Ge3As", "space_group": "P-4m2", "property": "plasma frequency and Fermi velocity", "method": {"name": "r²SCAN", "program": "The DFT code and BoltzTraP2 26.3.1", "known_error": "In our tests on 28 metals, its plasma frequencies missed the measured ones by 13% in the median and were mostly too high, most of all in the magnets Fe and FeSn, at 1.7 and 2.6 times the measured."}, "notes": ["BoltzTraP2 interpolated the bands from 270 irreducible k-points. The sums over the Fermi surface are at 300 K, without spin–orbit coupling. The plasma frequency is Drude's, unscreened. All electrons are taken to have one mean free path λ, which isn't calculated. Correlations that make electrons heavier are left out."], "structure": {"cell": {"a": 4.451, "c": 9.89}, "sites": [["La", "2g", 0, 0.5, 0.2527], ["Pt", "1a", 0, 0, 0], ["Pt", "1b", 0.5, 0.5, 0], ["Pt", "2g", 0, 0.5, 0.6207], ["Ge", "1c", 0.5, 0.5, 0.5], ["Ge", "2g", 0, 0.5, 0.8728], ["As", "1d", 0, 0, 0.5]], "relaxed_in": "r²SCAN", "starting_structure": "a calculated one from the Alexandria database"}, "values": {"plasma_frequency_eV": 4.13, "rms_fermi_velocity_1e5_m_per_s": 4.57, "resistivity_times_mean_free_path_1e-16_ohm_m2": 14.2, "lowest_plasma_frequency_eV": 2.43, "highest_plasma_frequency_eV": 4.76, "resistivity_times_mean_free_path_along_best_axis_1e-16_ohm_m2": 11.3, "resistivity_times_mean_free_path_along_worst_axis_1e-16_ohm_m2": 29.9}, "ground_state": {"method": "r²SCAN", "program": "dft", "energy_above_hull_meV_per_atom": 36, "magnetic_order": "none"}, "notes_on_the_results": {"notes": ["The plasma frequency is 4.76 eV in the ab plane and 2.43 along c, with a root mean square of 4.13. On their own k-mesh, these sums have 0.61 states per eV and atom at the Fermi level.", "The resistivity times λ is 11.3 × 10⁻¹⁶ Ω m² in the ab plane and 29.9 along c, with a harmonic mean of 14.2."]}, "run_times": {"this_property": ["r²SCAN single point with band energies (10 atoms, 256 k-points, bands at 50 k-points): 32 s on 4 vCPUs (AMD EPYC).", "r²SCAN single point with band energies, 4 runs (10 atoms, 256 k-points): from 12 s (bands at 115 k-points) to 38 s (bands at 320 k-points) on 16 vCPUs, summing to 1.7 min.", "BoltzTraP2, band interpolation and Boltzmann transport, 3 runs (10 atoms, 6 bands): from 4 s (50 irreducible k-points) to 5 s (270 irreducible k-points) on 4 vCPUs (AMD EPYC), summing to 14 s.", "Together these used 31 vCPU-minutes."]}}